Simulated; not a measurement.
{"formula": "AcScO2S", "space_group": "P4mm", "property": "electric field gradients and quadrupole couplings", "method": {"name": "r²SCAN", "program": "dft", "known_error": "In our tests on 74 crystals, 83 quadrupole couplings of various elements lay typically 10% from the measured ones, and within 25% four times in five, though small ones can be far off."}, "notes": ["The gradients are for atoms at rest. Vzz is the tensor's principal value of largest size. A coupling is the size of eQVzz/h, for the isotope's tabulated quadrupole moment Q (Stone, IAEA, INDC(NDS)-0833, 2021).", "We haven't compared a gradient at Ac with measurement, so the known error doesn't cover it.", "The values leave out spin–orbit coupling.", "The remaining notes are on the crystal's structure and ground state.", "The gap in r²SCAN is typically 20 to 30% too narrow, by our tests.", "With spin–orbit coupling a gap in r²SCAN is usually too narrow, so it needn't be nearer the real one than the gap without."], "values": {"sites": {"Sc": {"Vzz_1e21_V_per_m2": 5.16, "asymmetry": 0.0, "Vzz_axis": "along c", "isotope": "45Sc", "quadrupole_coupling_size_MHz": 27.5, "highest_NQR_line_MHz": 5.89}, "Ac": {"Vzz_1e21_V_per_m2": 15.7, "asymmetry": 0.0}, "O": {"Vzz_1e21_V_per_m2": -2.02, "asymmetry": 0.51, "isotope": "17O", "quadrupole_coupling_size_MHz": 1.25, "highest_NQR_line_MHz": 0.358}, "S": {"Vzz_1e21_V_per_m2": 1.77, "asymmetry": 0.0, "isotope": "33S", "quadrupole_coupling_size_MHz": 2.97, "highest_NQR_line_MHz": 1.48}}}, "structure": {"cell": {"a": 4.044, "c": 5.897}, "sites": [["Sc", "1a", 0, 0, 0], ["Ac", "1b", 0.5, 0.5, 0.3553], ["O", "2c", 0.5, 0, 0.1024], ["S", "1a", 0, 0, 0.5759]], "relaxed_in": "r²SCAN", "starting_structure": "a calculated one from the Alexandria database"}, "ground_state": {"method": "r²SCAN", "program": "dft", "energy_above_hull_meV_per_atom": 57, "magnetic_order": "none"}, "run_times": {"this_property": ["r²SCAN single point with electric field gradients (5 atoms, 392 k-points): 5 s on 4 vCPUs (AMD EPYC)."]}}